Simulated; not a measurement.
{"formula": "FeNi2GaN", "space_group": "P4/mmm", "property": "plasma frequency and Fermi velocity", "method": {"name": "r²SCAN", "program": "The DFT code and BoltzTraP2 26.3.1", "known_error": "In our tests on 28 metals, its plasma frequencies missed the measured ones by 13% in the median and were mostly too high, most of all in the magnets Fe and FeSn, at 1.7 and 2.6 times the measured."}, "notes": ["BoltzTraP2 interpolated the bands from 336 irreducible k-points. The sums over the Fermi surface are at 300 K, without spin–orbit coupling. The plasma frequency is Drude's, unscreened. All electrons are taken to have one mean free path λ, which isn't calculated. Correlations that make electrons heavier are left out.", "These are the figures of the magnetic order that is given, and can change much with that order.", "The remaining notes are on the crystal's structure and ground state.", "r²SCAN can give a metal moments that are too large, or that the real one lacks, and can choose the wrong order."], "values": {"plasma_frequency_eV": 2.81, "rms_fermi_velocity_1e5_m_per_s": 3.98, "resistivity_times_mean_free_path_1e-16_ohm_m2": 25.4, "lowest_plasma_frequency_eV": 2.74, "highest_plasma_frequency_eV": 2.94, "resistivity_times_mean_free_path_along_best_axis_1e-16_ohm_m2": 21.8, "resistivity_times_mean_free_path_along_worst_axis_1e-16_ohm_m2": 27.7, "spin_polarisation_of_current_percent": 23}, "structure": {"cell": {"a": 3.759, "c": 3.776}, "sites": [["Fe", "1a", 0, 0, 0], ["Ni", "2e", 0, 0.5, 0.5], ["Ga", "1c", 0.5, 0.5, 0], ["N", "1b", 0, 0, 0.5]], "relaxed_in": "r²SCAN", "starting_structure": "a calculated one from the Alexandria database"}, "ground_state": {"method": "r²SCAN", "program": "dft", "energy_above_hull_meV_per_atom": 158, "magnetic_order": "ferromagnetic"}, "notes_on_the_results": {"notes": ["The plasma frequency is 2.74 eV in the ab plane and 2.94 along c, with a root mean square of 2.81.", "The resistivity times λ is 27.7 × 10⁻¹⁶ Ω m² in the ab plane and 21.8 along c, with a harmonic mean of 25.4.", "The mean plasma frequency is 2.20 eV for the majority spin and 1.74 eV for the minority spin, which add in squares. In these sums the two spins have 0.11 and 0.09 states per eV and atom, with root-mean-square velocities of 4.28 and 3.61 × 10⁵ m/s. With one relaxation time, the current's spin polarisation is 23%, in favour of the majority spin."]}, "run_times": {"this_property": ["r²SCAN single point with band energies (5 atoms, 1,600 k-points, bands at 135 k-points, spin-polarised): 25 s on 4 vCPUs (Intel Xeon).", "r²SCAN single point with band energies, 2 runs (5 atoms, 1,600 k-points, spin-polarised): 6 s (bands at 336 k-points) and 8 s (bands at 320 k-points) on 16 vCPUs (AMD EPYC).", "BoltzTraP2, band interpolation and Boltzmann transport, 2 runs (5 atoms, 6 bands): 6 s (135 irreducible k-points) and 6 s (336 irreducible k-points) on 4 vCPUs (AMD EPYC).", "Together these used 6.2 vCPU-minutes."]}}